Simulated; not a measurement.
{"step": "Ni(iPr-dad)2* → Ni(iPr-dad)* + iPr-dad*", "covered_by": "Ni*, 36 in the cell, or 21.9 a nm²", "abbreviations": {"iPr-dad": "1,4-diisopropyl-1,4-diazabutadiene, C8H16N2"}, "face": "NiAl(110)", "about": "Part of a network of reactions for the thermal atomic layer deposition of NiAl on itself. The slab was cut from the crystal at rev-vdW-DF2's lattice (a = 2.881 Å), and is 6.2 Å thick, with its lowest 50% of atoms held and Al and Ni outermost. In rev-vdW-DF2 it had the lowest surface energy of 8 endings of 5 low-index faces that aren't polar, each in its smallest cell, at chemical potentials midway between those of the film's equilibria with its two neighbouring solids. In rev-vdW-DF2's tests of this slab with Cl, CO and an adatom, a finer k-mesh than the energies' moved an energy of adsorption by up to 0.02 eV (1.2%), a wider cell (where the site was the same) by 0.01 eV (1.1%), and more held layers by 0.04 eV (2.9%), where the percentages are of those energies' mean size.", "method": "Plane-wave PAW DFT in our DFT code. rev-vdW-DF2 made the structures and vibrations, from starts that learned potentials proposed, and r²SCAN+rVV10, optB88-vdW and RPBE are single points on those structures. optB88-vdW is close kin to rev-vdW-DF2, so their agreement shows little. RPBE has no dispersion, so it binds large fragments too weakly, to the slab and to each other. A star marks what is adsorbed. Energies are electronic, with no zero-point energy unless they say so. PET-MAD ran with D3 dispersion. The slab is Al56Ni56, with its lowest 56 atoms held, in a cell of 1.64 nm² by 30 Å, with a dipole correction. Its k-mesh is 2×2 shifted for structures and 3×3 for energies, which are extrapolated from a Gaussian smearing of 0.2 eV. Each energy had a search for lower electronic states. rev-vdW-DF2's also tested for a magnet, and the other methods have spin only where it found one. In a bond or a structure the slab's atoms are marked (s) and the layer's (l), and z is from the slab's highest atom under the layer alone. Atoms count as bonded within 1.22 times the sum of their covalent radii plus 0.1 Å, and hollows of different stacking aren't told apart. Wavenumbers are with the slab held still, so by the reduced mass the stretch of a bond to one of its atoms is too low, by up to about half where that atom is much the lighter. The layer is held still too, so the stretch of a heavy atom's bond to one of its light atoms can be several times too low. The layer serves as the surface. Its atoms stay near their places in the lowest arrangement found in which all touch the slab, and none of the slab's moves by over about 1.8 Å. Each energy is taken against that layer alone. Whatever the equation names is added to the whole layer. Whether such a layer would form, or last at a process's temperature, isn't tested here. Each reactant and product is at its lowest found, in a cell of its own with the whole layer. But Ni(iPr-dad)2* was sought by landing the free molecule, so a lower form may lie behind a barrier. A path may pass through such a form, and the values still count from the given one.", "the_layer_alone_in_rev-vdW-DF2": {"copies_by_their_bonds": {"Ni to 2 Al and 1 Ni": 16, "Ni to 2 Al and 2 Ni": 6, "Ni to 1 Al": 6, "Ni to 1 Al and 2 Ni": 4, "Ni to 1 Ni": 4}, "contacts_of_bonding_length_between_copies": {"Ni–Ni": 108}}, "search": "The learned potential PET-MAD began 64 scans, and refined the lowest. Another search began from a low pose of Ni(iPr-dad)2* that DFT had relaxed. DFT tried only the lowest few paths, and a lower one may exist. Moves between sites are taken to be faster than the step.", "known_errors": ["Against 15 barriers of small molecules on Ru, Rh, Ir and NiAl, derived from measurements (three are those of functionals that match molecular beams, one of them RPBE), the mean absolute error was 0.41 eV (46% of the mean size) in rev-vdW-DF2, 0.50 (55%) in r²SCAN+rVV10, 0.35 (39%) in optB88-vdW and 0.16 (18%) in RPBE. On average rev-vdW-DF2 put the 7 from the gas 0.56 eV (77%) too low, the 5 splittings on the surface 0.29 eV (31%) too low and the 3 recombinations 0.28 eV (22%) too high. In rev-vdW-DF2, 29 differences between them of over 0.2 eV (0.87 on average) were 58% off, and 86% had the right sign. So rev-vdW-DF2 missed our pass mark (0.2 eV and 25%, with differences under 50% off and 85% right in sign). RPBE met it. Trends between faces are barely tested. No measured case had a halogen, a precursor or a large ligand, or was on Mo or a silicide.", "In all 26 whole reactions that were checked against tabulated enthalpies (of metal halides, carbonyls and RuO₄), all four methods put the way from the gaseous precursor to the film too far uphill, by a mean 1.6 to 1.9 eV a molecule (47% to 57% of the mean size). Their spread doesn't show this error, and how it's shared among the steps is unknown.", "That check is of clean faces. Among spectators only two values were checked, water's binding among O on Ru and CO's barrier to burning among O on Rh (with 0.44 of a layer, against the measured 0.5), and the mean absolute error was 0.18 eV (20% of the mean size) in rev-vdW-DF2, 0.33 (37%) in r²SCAN+rVV10, 0.18 (21%) in optB88-vdW and 0.27 (30%) in RPBE. These are too few for a pass.", "A lower arrangement may exist. A fragment that is no step's reactant has seldom had such a start.", "Of 161 random states and tops on covered faces, a search twice as long from another seed found one lower by over 0.1 eV for 29 (18%), by 1.12 eV at most, and only a higher one for 25. It found one for 1 of the 2 that had none.", "In 14 random cases with no spin in the narrower cells, VASP's r²SCAN+rVV10 gave the saddles' heights over their two ends within 0.008 eV of this program's on average (1.0% of their mean size), and 0.04 eV at worst."], "outcome": "On the lowest proposed path DFT couldn't converge this step's saddle, so the barrier is only an estimate, which may be too high or too low. The top is no stationary point: DFT relaxed it with its reacting coordinates held where PET-MAD's path was highest, and with springs on any other bond within the adsorbate that was about to part. Its distances from the slab were held too, as a first relaxation slid away from that point or was otherwise unsound. ", "in_rev-vdW-DF2": {"apart": {"Ni(iPr-dad)2*": "Ni to 5 Ni; N to 1 Ni (×3); C to 1 Ni (×3); N to 2 Ni"}, "at_the_top": {"bonds_to_the_slab_Å": {"Ni1–Ni(l)": [2.42, 2.44, 2.57, 2.59, 2.71], "N12–Ni(l)": [1.86], "C13–Ni(l)": [2.06], "C15–Ni(l)": [1.93], "N17–Ni(l)": [1.91, 1.98], "N38–Ni(l)": [1.88], "C39–Ni(l)": [2.01], "C41–Ni(l)": [1.99], "N43–Ni(l)": [1.96]}, "own_bonds_Å": {"C2–C6": 1.53, "C6–C8": 1.53, "C6–N12": 1.49, "N12–C13": 1.42, "C13–C15": 1.49, "C15–N17": 1.38, "N17–C18": 1.49, "C18–C20": 1.52, "C18–C24": 1.53, "C28–C32": 1.53, "C32–C34": 1.53, "Ni1–N38": 2.1, "C32–N38": 1.51, "N38–C39": 1.43, "C39–C41": 1.49, "Ni1–N43": 1.97, "C41–N43": 1.39, "N43–C44": 1.49, "C44–C46": 1.53, "C44–C50": 1.52}, "bader_charge_e": -0.91, "bader_charges_e": {"Ni1": 0.47, "C2": 0.02, "C6": 0.33, "C8": 0.0, "N12": -0.95, "C13": 0.19, "C15": 0.32, "N17": -1.02, "C18": 0.32, "C20": 0.01, "C24": 0.01, "C28": 0.03, "C32": 0.31, "C34": 0.0, "N38": -0.94, "C39": 0.22, "C41": 0.28, "N43": -1.0, "C44": 0.32, "C46": 0.02, "C50": 0.01}, "work_function_eV": {"the_layer_alone": 5.33, "with_it": 3.77}, "moment_of_the_cell_μB": {"the_layer_alone": 5.74, "with_it": 2.16}, "wavenumbers_cm-1": "59i 56 64 70 74 81 89 93 97 102 120 130 141 145 150 162 175 190 192 205 212 222 229 245 248 255 257 266 273 275 282 292 303 331 341 365 369 378 379 397 410 444 455 460 481 499 515 522 537 570 592 624 661 750 755 788 795 811 827 865 871 881 896 897 900 906 908 918 921 927 930 936 939 965 1000 1047 1059 1080 1081 1095 1102 1108 1112 1123 1126 1137 1143 1145 1152 1171 1210 1266 1273 1275 1297 1299 1303 1305 1305 1307 1336 1338 1338 1341 1342 1346 1353 1358 1359 1360 1362 1407 1412 1416 1419 1423 1425 1428 1430 1431 1433 1438 1441 1445 1447 1448 1454 2652 2873 2889 2901 2904 2910 2916 2918 2919 2923 2925 2934 2941 2964 2975 2982 2985 2986 2986 2988 2992 2992 2998 3001 3004 3005 3005 3009 3013 3017 3019 3026"}}, "notes": ["Ni(iPr-dad)2* is bound differently on the clean face (Ni to 2 Al and 1 Ni; N to 1 Al (×2); C to 1 Ni), so the two faces' values are of unlike states.", "On the clean face, the reactants are still whole on both sides of the saddle, so it only changes how they're bound.", "The two faces' tops are bound in unlike ways, so their difference includes a change of path."], "doubts": ["Some of these results are doubtful; see the notes after them."], "notes_on_the_results": {"doubts": ["Ni(iPr-dad)2* moves an atom of the slab or the layer by 1.0 Å, so it doesn't simply lie on the face as that was cut.", "Ni(iPr-dad)2* has a moment in r²SCAN+rVV10 and RPBE that differs from rev-vdW-DF2's by over 2 μB, so that energy may include the slab's own magnetism.", "The top has a moment in r²SCAN+rVV10 and RPBE that differs from rev-vdW-DF2's by over 2 μB, so that energy may include the slab's own magnetism.", "The top had the program's warning on its electronic state: unconfirmed state.", "The layer alone has a moment in r²SCAN+rVV10 and RPBE that differs from rev-vdW-DF2's by over 2 μB, so that energy may include the slab's own magnetism.", "The layer alone had the program's warning on its electronic state: unconfirmed state.", "Another path has a saddle in rev-vdW-DF2, at +0.24 eV from this top."]}, "run_times": ["a search for a fragment's layers with the learned potential PET-MAD (151 atoms): 4,336 s on 16 vCPUs (AMD EPYC).", "anneals by molecular dynamics, and relaxations with a learned potential, and not DFT (148 atoms): 65 s on one shared H100.", "relaxations with a learned potential, and not DFT (148 atoms): 2 s on one shared H100.", "rev-vdW-DF2 relaxation of a slab in our DFT code, 4 runs (148 atoms): 333 to 999 s each on 16 vCPUs (AMD EPYC).", "rev-vdW-DF2 single point on a slab in our DFT code, with a search for lower electronic states, 3 runs (148 to 201 atoms): 835 to 3,649 s each on 32 vCPUs (AMD EPYC, AMD EPYC 9755, Intel Xeon).", "a search for a fragment's poses with the learned potential PET-MAD (201 atoms): 3,916 s on 16 vCPUs (AMD EPYC).", "a search for a step's saddles with the learned potential PET-MAD, 2 runs (201 atoms): 4,233 to 10,721 s each on 16 vCPUs (AMD EPYC).", "rev-vdW-DF2 search for a saddle and its ends in our DFT code, with the learned potential PET-MAD choosing the steps, 3 runs (201 atoms): 6,573 to 41,320 s each on 16 vCPUs (Intel Xeon).", "r²SCAN+rVV10 single point on a slab in our DFT code, with a search for lower electronic states, 2 runs (148 to 201 atoms): 1,044 to 3,861 s each on 32 vCPUs (AMD EPYC, AMD EPYC 9755).", "optB88-vdW single point on a slab in our DFT code, with a search for lower electronic states, 2 runs (148 to 201 atoms): 426 to 1,461 s each on 32 vCPUs (AMD EPYC, AMD EPYC 9755).", "RPBE single point on a slab in our DFT code, with a search for lower electronic states, 2 runs (148 to 201 atoms): 408 to 1,015 s each on 32 vCPUs (AMD EPYC, AMD EPYC 9755).", "rev-vdW-DF2 single point on a slab in our DFT code, with a search for lower electronic states (148 atoms): 1,068 s on 16 vCPUs (Intel Xeon).", "rev-vdW-DF2 relaxation of a held top in our DFT code, with the learned potential PET-MAD choosing the steps, 2 runs (201 atoms): 884 to 1,731 s each on 16 vCPUs (AMD EPYC, AMD EPYC 9755).", "rev-vdW-DF2 force constants of an adsorbate by finite differences in our DFT code, 9 runs (201 atoms): 6,685 to 8,463 s each on 16 vCPUs (AMD EPYC 9755)."]}